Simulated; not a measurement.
{"formula": "SrSiO3", "space_group": "Pm-3m", "property": "Seebeck coefficient against doping and temperature", "of": {"carriers": "electrons"}, "method": {"name": "Boltzmann equation at a constant relaxation time, on HSE06's bands with spin–orbit coupling, as our own script fitted them to its levels and r²SCAN's", "program": "The DFT code and BoltzTraP2 26.3.1", "known_error": "In our only tests with gaps over 1 eV in r²SCAN, on three oxides and TiCoSb, whose gaps reach 2.2 eV, it fell short of all 14 measured coefficients, typically by a third."}, "notes": ["BoltzTraP2 interpolated the bands from 100 k-points that symmetry leaves distinct, and misses further points near the edges by about 1 meV.", "Each mass is that of one parabolic band with as many electrons and the same conductivity or Seebeck coefficient.", "While one sign of carrier conducts, the coefficient depends on how the relaxation time changes with energy, and not on its length. The second set of values has scattering in proportion to the density of states, which in doped crystals missed measurements by more, nearly always falling short, and sometimes had the wrong sign.", "The highest power factor is sought among the dopings of 10¹⁷ to 10²¹ per cm³ that give the coefficient the carriers' own sign, and leave the Fermi level within 0.5 eV of the gap.", "Doping only moves the Fermi level in the static crystal's bands, which is crude at 10²¹ per cm³. Phonon drag and polarons are left out, and whether the crystal can be so doped or so heated isn't calculated.", "The remaining notes are on the crystal's structure and ground state.", "The gap in r²SCAN is typically 20 to 30% too narrow, by our tests."], "caution": "Some of these results are doubtful; see the notes after them.", "structure": {"cell": {"a": 3.658}, "sites": [["Sr", "1a", 0, 0, 0], ["Si", "1b", 0.5, 0.5, 0.5], ["O", "3c", 0, 0.5, 0.5]], "relaxed_in": "r²SCAN", "starting_structure": "a calculated one from the Materials Project"}, "values": {"net_doping_per_cm3": [1e+18, 1e+19, 1e+20, 1e+21], "seebeck_coefficient_microvolt_per_K": {"300 K": [-352, -167, -47, null], "600 K": [-442, -248, -90, null], "900 K": [-495, -299, -125, null]}, "seebeck_coefficient_with_scattering_by_density_of_states_microvolt_per_K": {"300 K": [-303, -128, -29, null], "600 K": [-394, -204, -60, null], "900 K": [-446, -252, -88, null]}, "conductivity_over_relaxation_time_1e18_per_ohm_m_s": {"300 K": [0.084, 0.83, 7.9, null], "600 K": [0.082, 0.82, 7.8, null], "900 K": [0.08, 0.8, 7.7, null]}, "fermi_level_above_the_conduction_band_bottom_eV": {"300 K": [-0.04, 0.04, 0.23, null], "600 K": [-0.13, 0.0, 0.22, null], "900 K": [-0.25, -0.06, 0.2, null]}, "conductivity_mass_in_electron_masses": {"300 K": [0.34, 0.34, 0.36, null], "600 K": [0.34, 0.34, 0.36, null], "900 K": [0.35, 0.35, 0.36, null]}, "seebeck_mass_in_electron_masses": {"300 K": [0.33, 0.33, 0.34, null], "600 K": [0.33, 0.33, 0.34, null], "900 K": [0.34, 0.34, 0.34, null]}, "highest_power_factor_over_relaxation_time_1e10_W_per_m_K2_s": {"300 K": 2.4, "600 K": 6.7, "900 K": 12}, "doping_at_that_power_factor_per_cm3": {"300 K": 2e+19, "600 K": 5e+19, "900 K": 9e+19}, "seebeck_coefficient_at_that_power_factor_microvolt_per_K": {"300 K": -130, "600 K": -132, "900 K": -135}, "gap_of_these_bands_eV": 4.72}, "ground_state": {"method": "r²SCAN", "program": "dft", "energy_above_hull_meV_per_atom": 278, "magnetic_order": "none"}, "notes_on_the_results": {"notes": ["The bands are r²SCAN's, corrected by a fit to HSE06's own levels at 58 k-points. Near the edges the fit misses a point that is left out of it by about 1 meV, on average.", "The bands have a gap of 4.72 eV, against a gap of 3.76 eV in r²SCAN with spin–orbit coupling.", "Within 0.3 eV of their bottom, the conduction bands have minima at Γ (one valley).", "A null Seebeck coefficient at one doping is where the Fermi level would lie over 0.5 eV beyond the gap, which wasn't calculated.", "The remaining notes are on the crystal's structure and ground state.", "The crystal lies 278 meV per atom above another structure of this formula, a measured one (COD 2006166) in space group C2/c."]}, "run_times": {"this_property": ["r²SCAN+SOC single point with band energies, 4 runs (5 atoms, 256 k-points): from 5 s (bands at 10 k-points) to 11 s (bands at 83 k-points) on 4 vCPUs (Intel Xeon), summing to 28 s.", "Gaussian-process model of a hybrid's correction to the bands, 3 runs: 2 s each on 4 vCPUs (AMD EPYC), summing to 6 s.", "HSE06+SOC single point with band energies, 2 runs (5 atoms, 5×5×5 k-mesh, light settings): 8 s (bands at 20 k-points) and 15 s (bands at 28 k-points) on 16 vCPUs.", "BoltzTraP2, band interpolation and Boltzmann transport (5 atoms, 4 bands, 100 irreducible k-points): 7 s on 4 vCPUs (AMD EPYC).", "BoltzTraP2, band interpolation and search for valleys (5 atoms, 4 bands, 100 irreducible k-points): 4 s on 4 vCPUs (AMD EPYC).", "Together these used 9.1 vCPU-minutes."]}}